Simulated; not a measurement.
{"formula": "SrMg2Bi2", "space_group": "P-3m1", "property": "barrier to an ion's migration", "of": {"ion": "Mg", "charge": 2, "mechanism": "interstitial", "path": "the easiest"}, "method": {"name": "HSE06 in a supercell, on paths from nudged elastic bands in the learned potential PET-MAD", "program": "The DFT code, with UPET 0.3.1 and ASE 3.30 for the paths", "known_error": "In our tests on 21 barriers of charged defects in insulators, nearly all of them vacancies, HSE06 missed the measured one by 0.16 eV on average and was too low in 17, where r²SCAN missed by 0.13 eV."}, "notes": ["The barrier is the least energy, above the lowest form of one isolated interstitial, at which the hops that were found join into an endless path. The energy to make the interstitial, its binding to other defects, and zero-point motion are left out.", "The potential's own figures, the hops' lengths and the size corrections come from structures that the learned potential PET-MAD relaxed and DFT didn't. The potential was trained on r²SCAN, and has no notion of charge.", "Each energy has its own size correction, for the strain between the defect and its periodic copies, which the potential finds in a cell of 315 atoms.", "HSE06 samples the supercell's whole zone with one special k-point.", "Fixed settings of the search for hops, unless a run says otherwise: BFGS relaxes the defect's forms to 0.015 eV/Å or for 150 steps, whichever comes first. Each hop is first relaxed halfway along, in up to 5 of the roomiest ways past the atoms in between. Only hops that may bear on a barrier, and a few more, get a band, by one of those ways. Another way gets one only if its middle lies below that band's top, so a lower way can be missed. A band starts with 5 to 9 images between its ends, and has springs of 1 eV/Å² and the improved tangent. FIRE moves it to 0.3 eV/Å or for 25 steps, and then, with its top image climbing and looser limits for the others, to 0.04 eV/Å or for 80 steps. A band that passes a resting place is split there. A top image that hasn't settled is then moved on its own, by BFGS. A hop is given up if its ends relax to other places, if over 0.12 eV/Å is left on its top image, or if an atom jumps over 2.2 Å between images. In a larger cell BFGS relaxes each form and saddle to 0.01 eV/Å or for 110 steps, with a saddle kept from moving along its unstable mode, or along its band if none is found. It counts as lost there if its fastest atom's distance to one of its 4 nearest neighbours changes by over 0.3 Å. Any band still running 120 minutes into the search is stopped, and so is any relaxation at 180 minutes.", "Fixed settings of the denser bands in PET-MAD: up to 12 hops that still have no saddle, and may decide the easiest path or the barrier that was asked for, get such bands from two starts, and keep the lower. Those have 7 to 35 images between their ends, whatever number the run has set, and springs of 5 eV/Å². FIRE moves them whole for up to 250 steps, and only then do their top images climb, by BFGS. They are given up 220 minutes into the search, and in this potential the search's other two limits on time are 180 minutes longer than usual.", "Fixed settings of DFT's correction of a hop: it takes up to 10 quasi-Newton steps, which start from the potential's force constants and move no atom over 0.2 Å. They end once the next is predicted to change the energy by under 0.02 eV, or 0.06 after the last that is allowed, and that change is added. A saddle whose first forces reach 0.15 eV/Å (rms) is also tested by a step off it, if any step is left. HSE06 takes its own such steps after the semilocal functional's, from that one's geometry and force constants wherever it has settled the cell.", "The values leave out spin–orbit coupling.", "The remaining notes are on the crystal's structure and ground state.", "The ground state's two gaps alone don't show whether spin–orbit coupling has inverted the bands.", "Without spin–orbit coupling, the gap in r²SCAN+rVV10 of a compound of Pb, Bi or Po can be far wider than the real one, as it is in PbTe and Bi₂Te₃.", "With spin–orbit coupling a gap in r²SCAN+rVV10 is usually too narrow, unless the bands are inverted, so it needn't be nearer the real one than the gap without."], "caution": "Some of these results are doubtful; see the notes after them.", "structure": {"cell": {"a": 4.798, "c": 7.936}, "sites": [["Sr", "1a", 0, 0, 0], ["Mg", "2d", "1/3", "2/3", 0.3742], ["Bi", "2d", "1/3", "2/3", 0.7467]], "relaxed_in": "r²SCAN+rVV10", "starting_structure": "a calculated one from the Materials Project"}, "values": {"barrier_eV": 0.69, "path_crosses_the_crystal": "in the ab plane", "hops_calculated_in_DFT": [{"between": "two like interstitial sites", "atoms_move_by_Å": [2.95, 2.94], "saddle_above_the_lowest_form_eV": 0.69}], "neighbours_of_the_ion_that_moves_farthest": {"at_the_limiting_saddle": "3 Bi at 2.85 to 2.99 Å and 5 Mg at 3.03 to 3.50 Å", "nearest_other_atom_there": "Sr at 3.67 Å", "nearest_Bi_there_had_they_not_moved": "2.82 to 3.09 Å"}, "size_correction_in_the_barrier_eV": 0.02, "by_the_learned_potential_alone": {"barrier_eV": 0.72, "energies_along_the_limiting_hop_without_size_correction_eV": [0.0, 0.2, 0.51, 0.66, 0.7, 0.67, 0.52, 0.2, 0.0], "limiting_hop_bows_by_Å": 0.1}}, "ground_state": {"method": "r²SCAN+rVV10", "program": "dft", "energy_above_hull_meV_per_atom": 0, "magnetic_order": "none"}, "notes_on_the_results": {"notes": ["The supercell has 45 atoms and repeats every 11.5 Å, with the crystal's lattice held. The interstitial is made by adding Mg²⁺, against a uniform background charge, so no polaron goes with it. The lattice is r²SCAN+rVV10's, and HSE06's own could give another barrier. Nothing is added to HSE06 for the dispersion forces that the ground state's method has. The potential has no notion of charge, so its own energies may be those of another charge.", "As the potential relaxes it, without DFT, the interstitial is at (0.00, 0.00, 0.50), with 6 Mg at 3.11 Å and 6 Bi at 3.33 Å.", "For comparison, r²SCAN+rVV10 by the DFT code puts the limiting saddle 0.75 eV above the same form of the interstitial, with the same correction for the cell's size, where HSE06 has 0.69.", "On the interstitial and the saddle as r²SCAN+rVV10 had relaxed them, HSE06 found forces of 0.01 and 0.02 eV/Å (rms), for which the change from relaxing, under 0.02 eV, was only estimated.", "HSE06's barrier was sought only for the easiest path. In the semilocal functional, the easiest path takes 0.75 eV, and joining hops into one network in all three directions takes 2.16 eV, by a calculation that rests partly on structures which only the potential relaxed.", "To the potential this lattice is squeezed, with a mean pressure of 0.8 GPa, which can shift its own values.", "In the supercell the potential has 0.70 eV for the saddle that limits its own easiest path, and on the same structures, with no atom moved, a second potential, PET-OMat, has 0.58 eV.", "The search follows a limited number of forms and hops, and can miss a lower path. Of 2 candidate hops, 1 was followed to a saddle."]}, "run_times": {"this_property": ["HSE06 single point, 3 runs: from 11 s (5 atoms, 36 k-points) to 2.0 min (46 atoms, 1 k-point, charged cell) on 16 vCPUs (Intel Xeon), summing to 3.8 min.", "r²SCAN+rVV10 single point, 5 runs: from 7 s (5 atoms, 36 k-points) to 51 s (46 atoms, 1 k-point, charged cell) on 4 vCPUs (Intel Xeon), summing to 2.8 min.", "The learned potential PET-MAD, relaxations and nudged elastic bands for an interstitial's hops, then single points of the smaller cell in PET-OMat (46 atoms, at least 1 path, minima and saddles relaxed again with 316 atoms): 60 s on 16 vCPUs (AMD EPYC).", "The learned potential PET-MAD, finite-difference Hessian to precondition DFT's steps, 2 runs (46 atoms): 30 to 31 s each on 4 vCPUs (AMD EPYC).", "Together these used 92 vCPU-minutes."]}}